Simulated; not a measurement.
{"formula": "Ca2FeAlPO3", "space_group": "P4/nmm", "property": "electron–phonon coupling and superconductivity", "method": {"name": "An attempt at harmonic phonons and their coupling to the electrons by linear response in r²SCAN, without spin–orbit coupling, and then at the isotropic Eliashberg equations, with an assumed μ* of 0.13, the conventional value (arXiv:cond-mat/9604124), which we take at the phonons' root mean square energy", "program": "dft", "known_error": "In our tests on 39 superconductors it gave 0.3 to 5.5 times the measured transition temperature, and typically 1.3 times, on 20 its λ was typically 1.5 times the value inferred from experiment, and a few metals that hardly superconduct, or don't, got transitions of up to 12 K."}, "notes": ["The DFT code relaxed the crystal again in r²SCAN, where its volume is 2.0% smaller and its atoms move by up to 0.14 Å. Linear response gave its harmonic phonons and their coupling to the electrons, on a mesh that stands for a supercell 11 Å wide. The electrons' smearing of 0.4 eV, with which the phonons were calculated, can hide a weak charge-density wave. For the sums over the Fermi surface, the phonons and their coupling were interpolated onto a much denser mesh.", "The remaining notes are on the crystal's structure and ground state.", "In square sheets of Fe in tetrahedra, r²SCAN gives moments that are too large, and often a gap. Real crystals with such sheets are mostly metals, with smaller moments or, as in FeSe and LiFeAs, no magnetic order.", "r²SCAN can give a metal moments that are too large, or that the real one lacks, and can choose the wrong order."], "caution": "The crystal's structure or ground state is in some doubt; see the notes after the results.", "structure": {"origin_choice": 2, "cell": {"a": 3.694, "c": 15.001}, "sites": [["Ca", "2c", 0.25, 0.25, 0.1929], ["Ca", "2c", 0.25, 0.25, 0.4169], ["Fe", "2a", 0.75, 0.25, 0], ["Al", "2c", 0.25, 0.25, 0.6869], ["P", "2c", 0.25, 0.25, 0.9121], ["O", "2c", 0.25, 0.25, 0.5673], ["O", "4f", 0.75, 0.25, 0.2918]], "relaxed_in": "r²SCAN", "starting_structure": "a calculated one from the Materials Cloud three-dimensional crystals database, as copied in the data set Massive Atomic Diversity"}, "values": {"electron_phonon_coupling_lambda": null, "superconducting_temperature_K": null}, "ground_state": {"method": "r²SCAN", "program": "dft", "energy_above_hull_meV_per_atom": 0, "magnetic_order": "antiferromagnetic"}, "notes_on_the_results": {"notes": ["No value is given. The ground state has moments, which a run in PBEsol didn't keep, and this calculation is of the crystal without them.", "The run for the linear response has 6.7 times as many states at the Fermi level as the ground state's, so its coupling could be that of another state. Relaxed again, its volume is 2.0% smaller and its atoms move by up to 0.14 Å. The run's numbers follow all the same. They may be far off.", "Coupling: λ = 0.15, with 0.13 states per eV per atom at r²SCAN's Fermi level. The phonons that couple have a logarithmic mean of 26.7 meV and a root mean square of 32.0 meV, so λ⟨ω²⟩ = 149 meV². That product goes inversely as the mass of the atoms that move, so it weighs light atoms most, and compares the strength of scattering only between crystals of like masses. The highest phonon is 95.0 meV.", "Phonons under 30.6 meV give half of λ. By wavevector, the 34% of the zone that couples most strongly gives half. The three lowest of the 48 branches give 11%. By the atoms that move, Ca gives 0.03, Fe gives 0.05, Al gives 0.01, P gives 0.04 and O gives 0.02.", "Transition: the isotropic Eliashberg equations give none down to 0.1 K with an assumed repulsion of μ* = 0.13, or even 0.10.", "The coupling makes the electrons 1 + λ = 1.15 times as heavy, and with that their heat capacity over the temperature is γ = 2.87 mJ/(mol K²) per formula unit. The bands alone give a plasma energy of E = 1.8 eV and a Fermi speed of v = 0.34 × 10⁶ m/s, in the mean over directions. With no isotropic transition, no gap, penetration depth or coherence length is given.", "With an eighth of the points on the mesh for the Fermi surface, λ comes out 1% higher. The density of states on the mesh for the Fermi surface is 4% below the converged one, so λ is probably about as much too low. The figure that is given for the states at the Fermi level is the converged one, and not the mesh's. The phonons' own mesh wasn't refined. The phonons were calculated directly at none of the wavevectors that would double the primitive cell, so an instability there could be missed.", "The remaining notes are on the crystal's structure and ground state.", "In its magnetic order, a distortion strains the crystal by up to 0.3%, which is averaged out in the structure that is given."]}, "run_times": {"this_property": ["r²SCAN single point, 2 runs (16 atoms): 9 s (50 k-points) and 26 s (484 k-points) on 4 vCPUs (Intel Xeon).", "r²SCAN relaxation (16 atoms, 196 k-points, 8 steps): 6 s on 16 vCPUs (AMD EPYC).", "r²SCAN DFPT electron–phonon coupling with its ground state, Boltzmann resistivity and Eliashberg equations (16 atoms, 243 k-points, 9-point q-mesh, 4,608-point fine k- and q-mesh): 63 min on 60 vCPUs (Intel Xeon).", "Together these used 63 vCPU-hours."]}}